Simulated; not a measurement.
{"formula": "NbFe6P4", "space_group": "P-6m2", "property": "orbital make-up of the electronic states", "method": {"name": "r²SCAN, with Löwdin's projections of the states", "program": "our DFT code", "known_error": "In our tests on 61 crystals, our DFT code and VASP agreed within 0.05 eV on a centre and 1 point on a share nine times in ten, but another choice of orbitals often changes a share by 10 to 60% of itself, and typically moves a centre by 0.1 eV, or by 0.3 for an early metal's d and 0.7 for a metal's p."}, "notes": ["Our DFT code projects the states on free atoms' orbitals, made orthogonal by Löwdin's method, and our own script averages over energy, so counts and shares are approximate.", "A shell's centre is the mean energy of the middle 80% of its filled states, over all its element's atoms, and its marks are the means around their 10% and 90% points. Its count includes its share of the bonds, so a formally empty shell has one too.", "Energies are from the Fermi level, and states are counted down to −12 eV, or −17 for Nb 4d and P 3p. A shell may have gaps between its marks, so its centre is a mean and needn't be a level. Weight in a distant band can pull a mark far out, and the centre too.", "Densities of states are of both spins, and are converged to about 5%, except beside narrow peaks and in dips. Those at the Fermi level are averaged over about 0.1 eV, so beside a steep edge they take in its tail.", "The rest of the states lies in shells that aren't named, such as most elements' outer s, or in no orbital, as between the atoms. Most metals' empty p shells aren't projected on, so their neighbours' counts and shares take in part of that weight.", "The remaining notes are on the crystal's structure and ground state.", "r²SCAN puts the magnetic metals Cr, Fe and Co too low in energy beside many of their compounds, so one that has been made can seem unstable, most of all where that element is among its competing phases.", "r²SCAN can give a metal moments that are too large, or that the real one lacks, and can choose the wrong order."], "caution": "The crystal's structure or ground state is in some doubt; see the notes after the results.", "values": {"filled_shells": {"Nb 4d": {"electrons_per_atom": 4.4, "centre_eV": -3.26, "lower_mark_eV": -8.2, "upper_mark_eV": -0.7}, "Fe 3d": {"electrons_per_atom": 6.9, "centre_eV": -2.63, "lower_mark_eV": -5.4, "upper_mark_eV": -0.8}, "P 3p": {"electrons_per_atom": 3.7, "centre_eV": -5.6, "lower_mark_eV": -7.7, "upper_mark_eV": -2.6}}, "states_at_the_fermi_level_per_eV_per_atom": 0.25, "mean_states_per_eV_per_atom_in_ranges_from_the_fermi_level": {"−1.5 to 0 eV": 0.82, "−0.3 to 0 eV": 0.45, "0 to 0.3 eV": 0.55, "0 to 1.5 eV": 0.79}, "shares_at_the_fermi_level_percent": {"Fe 3d": 72, "Nb 4d": 14, "P 3p": 9, "the rest": 6}, "states_at_the_fermi_level_per_eV_per_atom_of_its_element": {"Nb 4d": 0.38, "Fe 3d": 0.33, "P 3p": 0.06}}, "structure": {"cell": {"a": 6.541, "c": 3.483}, "sites": [["Nb", "1a", 0, 0, 0], ["Fe", "3j", 0.5406, 0.4594, 0], ["Fe", "3k", 0.1998, 0.8002, 0.5], ["P", "1c", "1/3", "2/3", 0], ["P", "3k", 0.8187, 0.1813, 0.5]], "relaxed_in": "r²SCAN", "starting_structure": "a guess, made by putting other elements into another crystal's structure, and relaxing or resizing it with learned potentials"}, "ground_state": {"method": "r²SCAN", "program": "our DFT code", "energy_above_hull_meV_per_atom": 71, "magnetic_order": "antiferromagnetic"}, "notes_on_the_results": {"notes": ["Within 1.5 eV of the Fermi level the density of states, per eV and atom and averaged over about 0.1 eV, is highest (1.21) at −1.15 eV. Within 1.5 eV of the Fermi level it is lowest (0.25) at the Fermi level.", "The remaining notes are on the crystal's structure and ground state.", "In its magnetic order, a distortion shifts atoms by up to 0.02 Å, which is averaged out in the structure that is given."]}, "run_times": {"this_property": ["Our DFT code, r²SCAN single point with density of states (22 atoms, 294 k-points, 1,584-point k-mesh for the density of states, spin-polarised): 5.8 min on 16 vCPUs (AMD EPYC)."]}}